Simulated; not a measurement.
{"formula": "KFeSe2", "space_group": "C2/c", "property": "dielectric response", "method": {"name": "r²SCAN+rVV10 finite displacements for the vibrations and the Born charges, by forces and Berry phases, and HSE06 perturbation theory for the electronic permittivity, at 0 K, in its magnetic order", "program": "dft", "known_error": "In our tests of this method on magnetic insulators in which HSE06 gave a value, most of them with a U, the electronic permittivity was typically 5% from the measured one (12 crystals, whose mean errors reached 10%), and the static one typically 7% (15, many measured at room temperature, whose mean errors reached 21%)."}, "notes": ["Perturbation theory here doesn't take r²SCAN with spin, so the electronic permittivity is HSE06's, on the same structure.", "The indices and the reflectance, at normal incidence, hold well below the gap and above the vibrations, and the polarisability is by Clausius and Mossotti's relation. A single permittivity is a mean over directions, and the single index and the reflectance follow from the mean electronic permittivity. The principal indices are listed lowest first, and the birefringence is their spread.", "Tensors have x along a and y in the plane of a and b, and a Born tensor is that of the atom at its site's listed position, with a row for each direction of the field.", "The listed frequencies are harmonic, at Γ and transverse, with each degenerate set given once. Stability away from Γ wasn't calculated.", "The remaining notes are on the crystal's structure and ground state.", "Without a U, the gap in r²SCAN+rVV10 of a compound with moments on an open d shell can be several times too narrow.", "r²SCAN+rVV10 can choose the wrong magnetic order, or give one to a crystal that really has none."], "caution": "Some of these results are doubtful; see the notes after them.", "structure": {"cell": {"a": 7.244, "b": 11.594, "c": 5.636, "beta": 113.94}, "sites": [["K", "4e", 0, 0.1382, 0.25], ["Fe", "4e", 0, 0.5037, 0.25], ["Se", "8f", 0.2027, 0.3855, 0.1116]], "relaxed_in": "r²SCAN+rVV10", "starting_structure": "a calculated one from the Materials Project"}, "values": {"static_permittivity": 8.68, "electronic_permittivity": 5.46, "ionic_permittivity": 3.23, "refractive_index": 2.34, "principal_refractive_indices": [2.148, 2.195, 2.635], "birefringence": 0.487, "reflectance_below_the_gap": 0.16, "electronic_polarisability_Å3_per_formula_unit": 15.4, "static_permittivity_tensor": [[9.11, 0, -1.06], [0, 7.45, 0], [-1.06, 0, 9.49]], "electronic_permittivity_tensor": [[5.31, 0, -0.9], [0, 4.61, 0], [-0.9, 0, 6.45]], "born_charges_e": [{"site": "K", "mean": 1.28, "tensor": [[1.36, 0, 0.08], [0, 1.21, 0], [0.01, 0, 1.26]]}, {"site": "Fe", "mean": 1.46, "tensor": [[1.27, 0, -0.47], [0, 0.71, 0], [-0.53, 0, 2.41]]}, {"site": "Se", "mean": -1.37, "tensor": [[-1.32, 0.74, 0.19], [0.56, -0.96, 0.42], [0.26, 0.38, -1.83]]}], "infrared_active_frequencies_cm-1": [85, 86, 102, 105, 108, 172, 245, 292, 295], "permittivity_that_each_adds": [0.71, 0.77, 0.27, 0.17, 0.59, 0.0, 0.54, 0.11, 0.06], "other_optical_frequencies_cm-1": [39, 86, 92, 95, 97, 116, 120, 156, 218, 228, 231, 307], "highest_polar_longitudinal_frequency_cm-1": 303}, "ground_state": {"method": "r²SCAN+rVV10", "program": "dft", "energy_above_hull_meV_per_atom": 0, "magnetic_order": "antiferromagnetic"}, "notes_on_the_results": {"notes": ["Of the 3.23 that the ions add to the mean permittivity, 0.77 comes from the vibration at 86 cm⁻¹ (kinetic energy 48% K, 42% Se and 10% Fe), 0.71 from that at 85 cm⁻¹ (46% K, 40% Se and 13% Fe) and 0.59 from that at 108 cm⁻¹ (82% K and 12% Se). The polar vibrations' mean frequency, weighted by what each adds and taken over inverse squares, is 103 cm⁻¹.", "The lowest optical vibration's kinetic energy is 90% Se and 10% K, and the highest one's 78% Fe and 22% Se.", "Where the gap without exact exchange is narrow or closed, as it is here, HSE06's electronic permittivity can be far off.", "Whether it has a gap depends on its magnetic state, since it is a metal in at least one other that was tried.", "The structure's symmetry forbids piezoelectricity.", "For comparison, the crystal was relaxed again and calculated wholly in PBEsol, with a U of 3.5 eV on Fe, without dispersion forces. Its volume there is 0.2% larger. Its gap on the k-mesh is then 0.97 eV. That gives a mean electronic permittivity of 7.39 and a static one of 11.4, with the lowest vibration at 35 cm⁻¹. That relaxation, and any run in PBEsol with phonons or Berry phases, count in this record's times, but not in its values."]}, "run_times": {"this_property": ["r²SCAN+rVV10 finite-difference Γ-point phonons with their ground state (8 atoms, 105 k-points, spin-polarised): 3.3 min on 16 vCPUs (AMD EPYC).", "r²SCAN+rVV10 single point with Berry-phase polarisation, 13 runs (8 atoms, 252 k-points, spin-polarised): 24 to 37 s each on 16 vCPUs (AMD EPYC), summing to 6.5 min.", "HSE06 single point (8 atoms, 36 k-points, spin-polarised): 31 s on 16 vCPUs (AMD EPYC).", "HSE06 DFPT permittivity and Born charges with their ground state (8 atoms, 36 k-points, further k-points of its own for the field's response, spin-polarised): 5.4 min on 32 vCPUs (Intel Xeon).", "PBEsol+U single point, 3 runs (8 atoms, spin-polarised): from 12 s (48 k-points) to 30 s (200 k-points) on 4 vCPUs (AMD EPYC), summing to 72 s.", "PBEsol+U relaxation (8 atoms, 96 k-points, spin-polarised, 5 steps): 13 s on 16 vCPUs (AMD EPYC).", "PBEsol+U single point with band energies, 2 runs (8 atoms, 200 k-points, spin-polarised): 18 s (bands at 64 k-points) and 34 s (bands at 185 k-points) on 16 vCPUs (AMD EPYC).", "PBEsol+U DFPT Γ-point phonons, permittivity and Born charges with their ground state (8 atoms, 105 k-points, further k-points of its own for the field's response, spin-polarised): 99 s on 16 vCPUs (AMD EPYC).", "Together these used 6.5 vCPU-hours."]}}